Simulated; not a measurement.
{"formula": "Y6SnTe3S2", "space_group": "C2/m", "property": "plasma frequency and Fermi velocity", "method": {"name": "r²SCAN+rVV10", "program": "The DFT code and BoltzTraP2 26.3.1", "known_error": "In our tests on 28 metals, its plasma frequencies missed the measured ones by 13% in the median and were mostly too high, most of all in the magnets Fe and FeSn, at 1.7 and 2.6 times the measured."}, "notes": ["BoltzTraP2 interpolated the bands from 1459 irreducible k-points. The sums over the Fermi surface are at 300 K, without spin–orbit coupling. The plasma frequency is Drude's, unscreened. All electrons are taken to have one mean free path λ, which isn't calculated. Correlations that make electrons heavier are left out."], "structure": {"cell": {"a": 7.215, "b": 12.472, "c": 7.442, "beta": 108.81}, "sites": [["Y", "4i", 0.2784, 0, 0.7866], ["Y", "8j", 0.2469, 0.1744, 0.2184], ["Sn", "2a", 0, 0, 0], ["Te", "2d", 0, 0.5, 0.5], ["Te", "4h", 0, 0.1614, 0.5], ["S", "4g", 0, 0.3322, 0]], "relaxed_in": "r²SCAN+rVV10", "starting_structure": "a calculated one from the Alexandria database"}, "values": {"plasma_frequency_eV": 3.38, "rms_fermi_velocity_1e5_m_per_s": 5.23, "resistivity_times_mean_free_path_1e-16_ohm_m2": 23.2, "lowest_plasma_frequency_eV": 2.43, "highest_plasma_frequency_eV": 3.81, "resistivity_times_mean_free_path_along_best_axis_1e-16_ohm_m2": 18.6, "resistivity_times_mean_free_path_along_worst_axis_1e-16_ohm_m2": 41.8}, "ground_state": {"method": "r²SCAN+rVV10", "program": "dft", "energy_above_hull_meV_per_atom": 47, "magnetic_order": "none"}, "notes_on_the_results": {"notes": ["The plasma frequency is 3.81 eV along b, 3.72 at 4° from a and 2.43 at 4° from the normal to the ab plane, with a root mean square of 3.38. On their own k-mesh, these sums have 0.42 states per eV and atom at the Fermi level.", "The resistivity times λ is 18.6 × 10⁻¹⁶ Ω m² along b, 19.3 at 2° from a and 41.8 at 2° from the normal to the ab plane, with a harmonic mean of 23.2."]}, "run_times": {"this_property": ["r²SCAN+rVV10 single point with band energies, 7 runs (12 atoms, 160 k-points): from 15 s (bands at 77 k-points) to 62 s (bands at 1,459 k-points) on 16 vCPUs (AMD EPYC), summing to 3.3 min.", "BoltzTraP2, band interpolation and Boltzmann transport, 4 runs (12 atoms): from 5 s (5 bands, 77 irreducible k-points) to 17 s (5 bands, 1,459 irreducible k-points) on 4 vCPUs (Intel Xeon), summing to 34 s.", "Together these used 55 vCPU-minutes."]}}